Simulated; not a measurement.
{"formula": "BaRh2(SeO3)4", "space_group": "P2/c", "property": "electric field gradients and quadrupole couplings", "method": {"name": "r²SCAN", "program": "dft", "known_error": "In our tests on 74 crystals, 83 quadrupole couplings of various elements lay typically 10% from the measured ones, and within 25% four times in five, though small ones can be far off."}, "notes": ["The gradients are for atoms at rest. Vzz is the tensor's principal value of largest size. A coupling is the size of eQVzz/h, for the isotope's tabulated quadrupole moment Q (Stone, IAEA, INDC(NDS)-0833, 2021). A site's number counts its element's sites in the structure's order.", "The remaining notes are on the crystal's structure and ground state.", "In our tests on compounds of Rh, Ir, Pd, Pt or Au with oxygen or a halogen, the gap in r²SCAN was typically 30 to 50% narrower than HSE06's, which may itself be too wide."], "values": {"sites": {"Ba": {"Vzz_1e21_V_per_m2": -6.35, "asymmetry": 0.1, "isotope": "137Ba", "quadrupole_coupling_size_MHz": 36.2, "highest_NQR_line_MHz": 18.1}, "Rh1": {"Vzz_1e21_V_per_m2": -2.65, "asymmetry": 0.67}, "Rh2": {"Vzz_1e21_V_per_m2": 3.17, "asymmetry": 0.4}, "Se1": {"Vzz_1e21_V_per_m2": -34.8, "asymmetry": 0.12}, "Se2": {"Vzz_1e21_V_per_m2": -33.4, "asymmetry": 0.12}, "O1": {"Vzz_1e21_V_per_m2": 12.9, "asymmetry": 0.77, "Vzz_axis": "at 13° to its shortest bond (to Se)", "isotope": "17O", "quadrupole_coupling_size_MHz": 7.96, "highest_NQR_line_MHz": 2.18}, "O2": {"Vzz_1e21_V_per_m2": 14.5, "asymmetry": 0.49, "Vzz_axis": "towards a neighbouring Se", "isotope": "17O", "quadrupole_coupling_size_MHz": 8.96, "highest_NQR_line_MHz": 2.57}, "O3": {"Vzz_1e21_V_per_m2": 14.0, "asymmetry": 0.56, "Vzz_axis": "towards a neighbouring Se", "isotope": "17O", "quadrupole_coupling_size_MHz": 8.68, "highest_NQR_line_MHz": 2.47}, "O4": {"Vzz_1e21_V_per_m2": 13.4, "asymmetry": 0.79, "Vzz_axis": "towards a neighbouring Se", "isotope": "17O", "quadrupole_coupling_size_MHz": 8.3, "highest_NQR_line_MHz": 2.27}, "O5": {"Vzz_1e21_V_per_m2": 14.6, "asymmetry": 0.52, "Vzz_axis": "towards a neighbouring Se", "isotope": "17O", "quadrupole_coupling_size_MHz": 9.02, "highest_NQR_line_MHz": 2.58}, "O6": {"Vzz_1e21_V_per_m2": 15.1, "asymmetry": 0.38, "Vzz_axis": "towards a neighbouring Se", "isotope": "17O", "quadrupole_coupling_size_MHz": 9.36, "highest_NQR_line_MHz": 2.73}}}, "structure": {"cell": {"a": 9.979, "b": 5.252, "c": 13.927, "beta": 130.86}, "sites": [["Ba", "2e", 0, 0.4181, 0.25], ["Rh", "2a", 0, 0, 0], ["Rh", "2b", 0.5, 0.5, 0], ["Se", "4g", 0.2493, 0.496, 0.0924], ["Se", "4g", 0.3537, 0.0139, 0.8215], ["O", "4g", 0.081, 0.3161, 0.9624], ["O", "4g", 0.1463, 0.0818, 0.187], ["O", "4g", 0.1886, 0.2109, 0.5208], ["O", "4g", 0.2939, 0.2922, 0.8497], ["O", "4g", 0.3508, 0.1816, 0.4188], ["O", "4g", 0.4301, 0.4403, 0.1072]], "relaxed_in": "r²SCAN", "starting_structure": "a guess, made by putting other elements into another crystal's structure, and relaxing or resizing it with learned potentials"}, "ground_state": {"method": "r²SCAN", "program": "dft", "energy_above_hull_meV_per_atom": 0, "magnetic_order": "none"}, "notes_on_the_results": {"notes": ["By Löwdin's projections, O2's p orbital along the axis of Vzz holds 1.38 electrons, and the two across it 1.77 each on average; O5's p orbital along the axis of Vzz holds 1.38 electrons, and the two across it 1.76 each on average; O6's p orbital along the axis of Vzz holds 1.38 electrons, and the two across it 1.78 each on average. These counts move charge from anions to cations, so they compare only between sites with like neighbours, and to about 0.03 electron. In our tests such counts followed large changes of a gradient, but not always those of about 10%."]}, "run_times": {"this_property": ["r²SCAN single point with electric field gradients (38 atoms, 72 k-points): 17 s on 16 vCPUs (AMD EPYC).", "r²SCAN single point (38 atoms, 72 k-points): 20 s on 16 vCPUs (AMD EPYC).", "Together these used 9.9 vCPU-minutes."]}}